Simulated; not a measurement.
{"formula": "MgHgSi2As4", "space_group": "I-4", "property": "Seebeck coefficient against doping and temperature", "of": {"carriers": "holes"}, "method": {"name": "Boltzmann equation at a constant relaxation time, on HSE06's bands with spin–orbit coupling, as our own script fitted them to its levels and r²SCAN's", "program": "The DFT code and BoltzTraP2 26.3.1"}, "notes": ["BoltzTraP2 interpolated the bands from 336 k-points that symmetry leaves distinct, and misses further points near the edges by about 1 meV.", "Each mass is that of one parabolic band with as many holes and the same conductivity or Seebeck coefficient.", "The values without an axis are for grains of all orientations side by side.", "While one sign of carrier conducts, the coefficient depends on how the relaxation time changes with energy, and not on its length. The second set of values has scattering in proportion to the density of states, which in doped crystals missed measurements by more, nearly always falling short, and sometimes had the wrong sign.", "Doping only moves the Fermi level in the static crystal's bands, which is crude at 10²¹ per cm³. Phonon drag and polarons are left out, and whether the crystal can be so doped or so heated isn't calculated."], "caution": "Some of these results are doubtful; see the notes after them.", "values": {"net_doping_per_cm3": [1e+18, 1e+19, 1e+20, 1e+21], "seebeck_coefficient_microvolt_per_K": {"300 K": [430, 255, 142, 73], "600 K": [622, 428, 255, 120], "900 K": [709, 512, 321, 151]}, "seebeck_coefficient_with_scattering_by_density_of_states_microvolt_per_K": {"300 K": [297, 124, 37, 8], "600 K": [453, 260, 104, 27], "900 K": [553, 357, 176, 54]}, "seebeck_coefficient_by_axis_microvolt_per_K": {"a": {"300 K": [453, 274, 145, 74], "600 K": [631, 436, 258, 120], "900 K": [713, 515, 323, 152]}, "c": {"300 K": [399, 228, 135, 71], "600 K": [606, 413, 248, 118], "900 K": [702, 505, 316, 150]}}, "conductivity_over_relaxation_time_1e18_per_ohm_m_s": {"300 K": [0.061, 0.57, 4.8, 37], "600 K": [0.045, 0.45, 4.2, 33], "900 K": [0.035, 0.35, 3.4, 28]}, "conductivity_over_relaxation_time_by_axis_1e18_per_ohm_m_s": {"a": {"300 K": [0.052, 0.51, 4.8, 38], "600 K": [0.044, 0.44, 4.2, 34], "900 K": [0.035, 0.35, 3.4, 29]}, "c": {"300 K": [0.079, 0.69, 4.8, 37], "600 K": [0.048, 0.47, 4.2, 32], "900 K": [0.036, 0.35, 3.4, 28]}}, "undoped_seebeck_coefficient_microvolt_per_K": {"900 K": -554}, "undoped_seebeck_coefficient_with_scattering_by_density_of_states_microvolt_per_K": {"900 K": -798}, "undoped_seebeck_coefficient_by_axis_microvolt_per_K": {"a": {"900 K": -616}, "c": {"900 K": -328}}, "undoped_conductivity_over_relaxation_time_1e18_per_ohm_m_s": {"900 K": 0.00061}, "undoped_conductivity_over_relaxation_time_by_axis_1e18_per_ohm_m_s": {"a": {"900 K": 0.00072}, "c": {"900 K": 0.00039}}, "undoped_carriers_of_each_sign_per_cm3": {"900 K": 3300000000000000.0}, "fermi_level_below_the_valence_band_top_eV": {"300 K": [-0.05, 0.01, 0.11, 0.25], "600 K": [-0.2, -0.08, 0.05, 0.23], "900 K": [-0.39, -0.21, -0.03, 0.19]}, "conductivity_mass_in_electron_masses": {"300 K": [0.46, 0.5, 0.58, 0.75], "600 K": [0.62, 0.63, 0.67, 0.85], "900 K": [0.8, 0.8, 0.83, 1.0]}, "seebeck_mass_in_electron_masses": {"300 K": [0.61, 0.71, 1.2, 2.5], "600 K": [1.4, 1.4, 1.6, 2.2], "900 K": [1.8, 1.8, 1.9, 2.1]}, "highest_power_factor_over_relaxation_time_1e10_W_per_m_K2_s": {"300 K": 20, "600 K": 48, "900 K": 65}, "doping_at_that_power_factor_per_cm3": {"300 K": 1e+21, "600 K": 8e+20, "900 K": 8e+20}, "seebeck_coefficient_at_that_power_factor_microvolt_per_K": {"300 K": 74, "600 K": 131, "900 K": 165}, "with_a_coefficient_of_at_least_100_microvolt_per_K": {"highest_power_factor_over_relaxation_time_1e10_W_per_m_K2_s": {"300 K": 16}, "doping_at_that_power_factor_per_cm3": {"300 K": 4e+20}, "seebeck_coefficient_at_that_power_factor_microvolt_per_K": {"300 K": 100}}, "gap_of_these_bands_eV": 1.46}, "structure": {"cell": {"a": 5.901, "c": 10.878}, "sites": [["Mg", "2a", 0, 0, 0], ["Hg", "2c", 0, 0.5, 0.25], ["Si", "2b", 0, 0, 0.5], ["Si", "2d", 0, 0.5, 0.75], ["As", "8g", 0.2115, 0.2543, 0.6225]], "relaxed_in": "r²SCAN", "starting_structure": "a calculated one from the Open Quantum Materials Database"}, "ground_state": {"method": "r²SCAN", "program": "dft", "energy_above_hull_meV_per_atom": 17, "magnetic_order": "none"}, "notes_on_the_results": {"notes": ["The bands are r²SCAN's, corrected by a fit to HSE06's own levels at 52 k-points. Near the edges the fit misses a point that is left out of it by about 2 meV, on average.", "The bands have a gap of 1.46 eV, against a gap of 1.08 eV in r²SCAN with spin–orbit coupling.", "Within 0.3 eV of their top, the valence bands have maxima at Γ (one valley), at Γ (one valley, 0.13 eV lower), at a point near k = (0.04, 0.61, 0.01) (4 valleys, in one spin–orbit branch, 0.23 eV lower) and at a point near k = (0.07, 0.58, 0.01) (4 valleys, in one spin–orbit branch, 0.27 eV lower). Here k is in the reciprocal axes of the conventional cell. Valleys with a barrier of under 15 meV between them count as one. Where the coupling parts the spins, a valley that is named for a point may lie beside it.", "The undoped values hang on the gap, and the coefficient above all on the assumption that electrons and holes have the same relaxation time. At 900 K they hold only for a perfect crystal, since a real one's defects can outnumber so few carriers. At 900 K the coefficient can be tens of μV/K off, since the sums count no state over 18 kT from the Fermi level. At 300 and 600 K the gap is too wide for the sums to give them.", "The highest power factor is sought among the dopings of 10¹⁷ to 10²¹ per cm³ that give the coefficient the carriers' own sign, and leave the Fermi level within 0.5 eV of the gap. At 300 K its coefficient is under 100 μV/K in size, so the carriers' own conduction of heat would leave a poor thermoelectric.", "The remaining notes are on the crystal's structure and ground state.", "Without spin–orbit coupling, a narrow gap in r²SCAN of a compound of Sb, Te, Hg or Tl can be too wide as well as too narrow."], "on_the_method": {"known_error": "In our only tests with gaps over 1 eV in r²SCAN, on three oxides and TiCoSb, whose gaps reach 2.2 eV, it fell short of all 14 measured coefficients, typically by a third."}}, "run_times": {"this_property": ["r²SCAN+SOC single point with band energies, 7 runs (8 atoms, 4×4×4 k-mesh): from 11 s (bands at 10 k-points) to 45 s (bands at 131 k-points) on 16 vCPUs, summing to 3.1 min.", "r²SCAN+SOC single point with band energies (8 atoms, 4×4×4 k-mesh, bands at 5 k-points): 23 s on 4 vCPUs (AMD EPYC).", "Gaussian-process model of a hybrid's correction to the bands, 3 runs: 2 to 4 s each on 4 vCPUs (Intel Xeon), summing to 9 s.", "HSE06+SOC single point with band energies, 2 runs (8 atoms, 16 k-points, light settings): 3.7 min (bands at 27 k-points) and 3.7 min (bands at 20 k-points) on 16 vCPUs (AMD EPYC).", "BoltzTraP2, band interpolation and Boltzmann transport (8 atoms, 14 bands, 336 irreducible k-points): 20 s on 4 vCPUs (Intel Xeon).", "BoltzTraP2, band interpolation and search for valleys (8 atoms, 14 bands, 336 irreducible k-points): 13 s on 4 vCPUs (Intel Xeon).", "Together these used 2.9 vCPU-hours."]}}